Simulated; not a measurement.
{"formula": "K2LiAlP2", "space_group": "Ibam", "property": "point defect", "of": {"defect": "K on Li's site"}, "method": {"name": "HSE06 supercell at one k-point, with the atoms held where r²SCAN left them after a search in PBEsol, and corrected for its size", "program": "VASP 6.6.1, with our DFT code for the band gap and the permittivities, and pydefect 0.10.1 for the correction"}, "notes": ["Charges from +2 to −2 were calculated, in a supercell of 60 atoms whose images lie 12.1 Å apart. There, at one mean-value k-point, away from Γ, VASP relaxed 15 defect structures with PBEsol, and then, with r²SCAN, the best at each charge that the defect held. A relaxation stops, often at its first step in the second functional, once it is predicted to gain under 4 meV more in the first or 8 meV in the second, and that gain is counted. One that runs out of steps may have up to 50 meV left. The size correction (after Kumagai and Oba) uses a static permittivity of 8.3 to 11.1 by axis.", "VASP then ran HSE06 on one of the defect's structures and on the perfect cell, with the atoms held. Those are the states that were stable in r²SCAN or might become so, and the hybrid hasn't tested any other charge. The valence-band top is the perfect cell's highest level, moved by r²SCAN's step from its k-point to the true top, and the gap of 2.6 eV is HSE06's by our DFT code.", "An electron that might trap itself beside it wasn't sought. Only the nearest neighbours are listed, so longer bonds may be left out.", "The remaining notes are on the crystal's structure and ground state.", "The gap in r²SCAN is typically 20 to 30% too narrow, by our tests."], "caution": "Some of these results are doubtful; see the notes after them.", "values": {"host_band_gap_eV": 2.64, "stable_charges": [0], "transition_levels": []}, "structure": {"cell": {"a": 6.145, "b": 14.741, "c": 6.092}, "sites": [["K", "8j", 0.2265, 0.1741, 0], ["Li", "4a", 0, 0, 0.25], ["Al", "4b", 0.5, 0, 0.25], ["P", "8j", 0.2207, 0.4114, 0]], "relaxed_in": "r²SCAN", "starting_structure": "a calculated one from the Materials Project"}, "ground_state": {"method": "r²SCAN", "program": "our DFT code", "energy_above_hull_meV_per_atom": 0, "magnetic_order": "none"}, "notes_on_the_results": {"notes": ["The defect is neutral at every Fermi level, with no level found in the gap. No positive state was found to be stable in the gap. No negative state was found to be stable in the gap.", "Counting from the valence-band top, the study from r²SCAN's energies, in the same gap, has no level in the gap.", "At a charge of 0, it has 4 P at 2.89 Å, 2 Li at 3.15 Å, 2 Al at 3.21 Å and 4 K at 3.36 Å, where Li had 4 P at 2.64 Å, 2 Li at 3.05 Å, 2 Al at 3.07 Å and 4 K at 3.29 Å.", "HSE06 often makes so wide a gap too narrow, by a few tenths of an eV or, in the widest, by over 2 eV, so levels may lie further from one edge or both than is given, and one just inside the true gap may be missed."], "on_the_method": {"known_error": "This sort of defect wasn't checked systematically, but donors' levels deeper than 0.1 eV were 0.3 eV from measured ones on average, and anion vacancies' 0.5 eV."}}, "run_times": {"this_property": ["Our DFT code, r²SCAN single point (12 atoms, 32 k-points): 4 s on 4 vCPUs (AMD EPYC).", "Our DFT code, HSE06 single point with band energies (12 atoms, 32 k-points, bands at 8 k-points): 2.7 min on 16 vCPUs (Intel Xeon).", "Our DFT code, r²SCAN single point with band energies (12 atoms, 64 k-points, bands at 4 k-points): 10 s on 4 vCPUs (Intel Xeon).", "Our DFT code, r²SCAN DFPT Γ-point phonons, permittivity and Born charges with their ground state (12 atoms, 64 k-points, further k-points of its own for the field's response): 33 s on 4 vCPUs (AMD EPYC).", "pydefect, finite-size charge corrections, 13 runs: 2 to 3 s each on 4 vCPUs (AMD EPYC), summing to 37 s.", "Its runs, timed or not, include those on the perfect crystal, and the semilocal search for the defect's structures."]}}